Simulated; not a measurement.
{"formula": "Zr6GeP2", "space_group": "P-62m", "property": "optical response and colour of a metal", "method": {"name": "r²SCAN", "program": "dft", "known_error": "In our tests on 21 metals, its reflectance near 633 nm missed the measured one by 4 percentage points in the median, but by 19 to 28 in copper, TiN and AuAl₂, and in an earlier test by 38 in VN."}, "notes": ["The spectrum is that of independent particles, without local fields or spin–orbit coupling. The free electrons' damping isn't calculated, but taken as 0.1 eV. The transitions between bands are smeared by 0.1 eV, and their lifetimes, which would smooth peaks and dips, are left out.", "A reflectance is a flat surface's at normal incidence, and the colour is that of its mirror reflection in daylight. They and ε are means over polarisations. The film is free-standing and has that mean ε, and the sunlight is AM1.5G. The sphere is far smaller than the wavelength, and a value for a range is a mean over photon energy. The dip is the lowest clear local minimum from 390 to 750 nm, and its place is only rough.", "The lowest plasmon is taken as the first energy at which ε₁ rises through zero with an ε₂ under 2, or under 5 if that zero is sharp. The strongest peak of energy loss can lie far higher. Over 8 eV ε₁ often grazes zero, so the plasmon can be many eV wide, and another zero could have counted. Its energy hasn't been tested against measurement."], "values": {"unscreened_plasma_energy_of_free_electrons_eV": 2.01, "polarisation_of_plasmon_and_onset": "none, as they are those of the mean ε", "lowest_plasmon_eV": 18.12, "interband_onset_eV": null, "reflectance_percent": {"450 nm": 39, "550 nm": 64, "633 nm": 64, "650 nm": 64}, "permittivity_at_633_nm": {"ε1": -6.1, "ε2": 30}, "dip_in_reflectance": {"wavelength_nm": 410, "reflectance_percent": 34}, "interband_ε2": {"0.5 eV": 38, "0.75 eV": 35, "1 eV": 37, "1.25 eV": 36, "1.5 eV": 39, "2 eV": 28, "3 eV": 8.6, "5 eV": 8.8}, "plasmonic_quality_−ε1/ε2_at_633_nm": 0.21, "colour_CIELAB": {"L*": 83, "a*": -6, "b*": 21, "C*": 22}, "sunlight_absorbed_by_an_opaque_piece_percent": 43, "daylight_through_a_10_nm_film_percent": 22, "width_of_hyperbolic_range_eV": 0.0, "absorption_of_a_small_sphere_in_water_um2_per_um3": {"400 to 700 nm": 18, "700 to 1350 nm": 3.1}, "mean_interband_ε2_from_800_to_2500_nm": 36}, "structure": {"cell": {"a": 7.217, "c": 3.841}, "sites": [["Zr", "3f", 0.4118, 0, 0], ["Zr", "3g", 0.741, 0, 0.5], ["Ge", "1a", 0, 0, 0], ["P", "2d", "1/3", "2/3", 0.5]], "relaxed_in": "r²SCAN", "starting_structure": "a calculated one from the Open Quantum Materials Database"}, "ground_state": {"method": "r²SCAN", "program": "dft", "energy_above_hull_meV_per_atom": 50, "magnetic_order": "none"}, "notes_on_the_results": {"notes": ["The free electrons' plasma energy is 2.01 eV (2.0 across c and 2.1 along c). The mean ε₁ first rises through zero at 0.20 eV, but with an ε₂ of 99 that is too damped to count as a plasmon. The lowest zero that is sharp, or has little loss, is the plasmon at 18.12 eV.", "Up to 8 eV, the mean ε₂ of the transitions between bands has a local peak of 16 at 3.5 eV. It is already over 1 at 0.3 eV, the lowest energy that is looked at, so no onset is given. A clear window, in which it stays under 1 just above the plasmon, is looked for only where the plasmon lies under 5 eV.", "Between 0.5 and 5 eV, a small sphere of it in water absorbs with its most prominent peak at 2.63 eV, where its cross-section for each volume is 30 μm² per μm³ and ε is −1.7 + 8.8i. By 5 eV that cross-section has risen further, to 58. The sphere's plasmon needs ε₁ near −3.5 and a small ε₂.", "From 4.31 eV to 4.88 eV, ε₁ is negative for one polarisation and positive for another, and that is the widest of several such stretches. But to count as hyperbolic it has to be larger in size than ε₂ in both, and no such range is 0.05 eV wide. Within that stretch it comes nearest at 4.68 eV, where ε is −2.4 + 10i across c and 1.6 + 11i along c."]}, "run_times": {"this_property": ["r²SCAN single point with independent-particle optics (9 atoms, 396 k-points, 130 bands, k·p interpolation between the k-points): 69 s on 4 vCPUs (AMD EPYC)."]}}